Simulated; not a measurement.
{"series": "abstraction by a radical, as the face changes (reaction: H(g) + SiH₃* → SiH₂* + H₂(g); crystal: diamond; cover of the other sites: H; other atom's group: H; at a surface C atom)", "what_changes": "the face", "about": "These values are gathered from the members' own records, and the series may have further members that aren't given here. A pair of members is compared in the methods that have both. The methods disagree on it if two put it in opposite orders, each by more than any stated margin, and it's otherwise too close to tell if one is within that margin. Signs are counted likewise. A percentage is null where the mean size is within the margin. Agreement between methods doesn't show that they're right.", "quantities": [{"quantity": "the largest rise on the whole way from the reactants to the products, any desorption included, in eV", "methods_and_checks": ["Plane-wave PAW DFT on slabs in the DFT code, with no zero-point terms. A learned potential proposed the structures, r²SCAN+rVV10 converged them, and any other method is a single point on those. This sort of step missed our check against measurements. Against 3 measured activation energies for an H atom to take hydrogen from silicon or diamond, with zero-point terms added and the lowest of our mechanisms for each, r²SCAN+rVV10 was off by 0.15 eV on average (131% of their mean size), and too low in each. Most of that error is diamond's, as silicon has almost no barrier. RPBE has no dispersion term, so can put a state that dispersion binds, as it does a large adsorbed molecule, far too high. The methods' agreement is therefore also counted without it. A value “on a cluster” is a hybrid's on the slab, corrected to the named method on a cluster that is cut from it, and so isn't independent of that hybrid's."], "members": [{"member": "(001)-2×1", "note": "No saddle was found.", "r²SCAN+rVV10": 0.04, "CCSD(T) on a cluster": 0.06, "HSE06-D3(BJ)": 0.07, "rev-vdW-DF2": 0.05, "RPBE": 0.06, "ωB97M-V": 0.06}, {"member": "(110)", "note": "No saddle was found.", "r²SCAN+rVV10": 0.05, "CCSD(T) on a cluster": 0.08, "HSE06-D3(BJ)": 0.07, "rev-vdW-DF2": 0.06, "RPBE": 0.06, "ωB97M-V": 0.07}, {"member": "(111)", "note": "Its radical was aimed by rule.", "r²SCAN+rVV10": 0.04, "CCSD(T) on a cluster": 0.07, "HSE06-D3(BJ)": 0.06, "rev-vdW-DF2": 0.05, "RPBE": 0.09, "ωB97M-V": 0.08}], "agreement": {"margin": 0.03, "all methods but CCSD(T) on a cluster and RPBE": {"on_each_member's_sign": {"agree": 3, "disagree": 0}, "on_each_pair's_order": {"agree": 0, "disagree": 0, "too_close_to_tell": 3}}, "all methods": {"on_each_member's_sign": {"agree": 3, "disagree": 0}, "on_each_pair's_order": {"agree": 0, "disagree": 0, "too_close_to_tell": 3}}, "HSE06-D3(BJ) against r²SCAN+rVV10": {"on_each_member's_sign": {"agree": 3, "disagree": 0}, "on_each_pair's_order": {"agree": 0, "disagree": 0, "too_close_to_tell": 3}, "mean_difference": 0.0233, "mean_absolute_difference_as_percent_of_the_mean_size": 53.8, "mean_absolute_difference_in_changes_between_members_as_percent_of_their_mean_size": null}, "rev-vdW-DF2 against r²SCAN+rVV10": {"on_each_member's_sign": {"agree": 3, "disagree": 0}, "on_each_pair's_order": {"agree": 0, "disagree": 0, "too_close_to_tell": 3}, "mean_difference": 0.01, "mean_absolute_difference_as_percent_of_the_mean_size": 23.1, "mean_absolute_difference_in_changes_between_members_as_percent_of_their_mean_size": null}, "ωB97M-V against r²SCAN+rVV10": {"on_each_member's_sign": {"agree": 3, "disagree": 0}, "on_each_pair's_order": {"agree": 0, "disagree": 0, "too_close_to_tell": 3}, "mean_difference": 0.0267, "mean_absolute_difference_as_percent_of_the_mean_size": 61.5, "mean_absolute_difference_in_changes_between_members_as_percent_of_their_mean_size": null}, "CCSD(T) on a cluster against r²SCAN+rVV10": {"on_each_member's_sign": {"agree": 3, "disagree": 0}, "on_each_pair's_order": {"agree": 0, "disagree": 0, "too_close_to_tell": 3}, "mean_difference": 0.0267, "mean_absolute_difference_as_percent_of_the_mean_size": 61.5, "mean_absolute_difference_in_changes_between_members_as_percent_of_their_mean_size": null}, "RPBE against r²SCAN+rVV10": {"on_each_member's_sign": {"agree": 3, "disagree": 0}, "on_each_pair's_order": {"agree": 0, "disagree": 0, "too_close_to_tell": 3}, "mean_difference": 0.0267, "mean_absolute_difference_as_percent_of_the_mean_size": 61.5, "mean_absolute_difference_in_changes_between_members_as_percent_of_their_mean_size": null}}}, {"quantity": "the adsorption energy, in eV", "methods_and_checks": ["Plane-wave PAW DFT on slabs in the DFT code, with no zero-point terms. A learned potential proposed the structures, r²SCAN+rVV10 converged them, and any other method is a single point on those. This sort of step missed our check against measurements. Against 3 measured activation energies for an H atom to take hydrogen from silicon or diamond, with zero-point terms added and the lowest of our mechanisms for each, r²SCAN+rVV10 was off by 0.15 eV on average (131% of their mean size), and too low in each. Most of that error is diamond's, as silicon has almost no barrier. RPBE has no dispersion term, so can put a state that dispersion binds, as it does a large adsorbed molecule, far too high. The methods' agreement is therefore also counted without it. A value “on a cluster” is a hybrid's on the slab, corrected to the named method on a cluster that is cut from it, and so isn't independent of that hybrid's."], "members": [{"member": "(001)-2×1", "r²SCAN+rVV10": -0.06, "CCSD(T) on a cluster": 0.02, "HSE06-D3(BJ)": 0.0, "rev-vdW-DF2": -0.06, "RPBE": 0.06, "ωB97M-V": 0.06}, {"member": "(110)", "r²SCAN+rVV10": -0.07, "CCSD(T) on a cluster": 0.02, "HSE06-D3(BJ)": 0.0, "rev-vdW-DF2": -0.06, "RPBE": 0.06, "ωB97M-V": 0.07}, {"member": "(111)", "note": "Its radical was aimed by rule.", "r²SCAN+rVV10": -0.11, "CCSD(T) on a cluster": 0.07, "HSE06-D3(BJ)": 0.01, "rev-vdW-DF2": -0.13, "RPBE": 0.09, "ωB97M-V": 0.08}], "agreement": {"margin": 0.03, "all methods but CCSD(T) on a cluster and RPBE": {"on_each_member's_sign": {"agree": 0, "disagree": 3}, "on_each_pair's_order": {"agree": 0, "disagree": 0, "too_close_to_tell": 3}}, "all methods": {"on_each_member's_sign": {"agree": 0, "disagree": 3}, "on_each_pair's_order": {"agree": 0, "disagree": 2, "too_close_to_tell": 1}}, "HSE06-D3(BJ) against r²SCAN+rVV10": {"on_each_member's_sign": {"agree": 0, "disagree": 0, "too_close_to_tell": 3}, "on_each_pair's_order": {"agree": 0, "disagree": 0, "too_close_to_tell": 3}, "mean_difference": 0.0833, "mean_absolute_difference_as_percent_of_the_mean_size": 104.2, "mean_absolute_difference_in_changes_between_members_as_percent_of_their_mean_size": 120.0}, "rev-vdW-DF2 against r²SCAN+rVV10": {"on_each_member's_sign": {"agree": 3, "disagree": 0}, "on_each_pair's_order": {"agree": 2, "disagree": 0, "too_close_to_tell": 1}, "mean_difference": -0.00333, "mean_absolute_difference_as_percent_of_the_mean_size": 12.5, "mean_absolute_difference_in_changes_between_members_as_percent_of_their_mean_size": 60.0}, "ωB97M-V against r²SCAN+rVV10": {"on_each_member's_sign": {"agree": 0, "disagree": 3}, "on_each_pair's_order": {"agree": 0, "disagree": 0, "too_close_to_tell": 3}, "mean_difference": 0.15, "mean_absolute_difference_as_percent_of_the_mean_size": 187.5, "mean_absolute_difference_in_changes_between_members_as_percent_of_their_mean_size": 140.0}, "CCSD(T) on a cluster against r²SCAN+rVV10": {"on_each_member's_sign": {"agree": 0, "disagree": 1, "too_close_to_tell": 2}, "on_each_pair's_order": {"agree": 0, "disagree": 2, "too_close_to_tell": 1}, "mean_difference": 0.117, "mean_absolute_difference_as_percent_of_the_mean_size": 145.8, "mean_absolute_difference_in_changes_between_members_as_percent_of_their_mean_size": 200.0}, "RPBE against r²SCAN+rVV10": {"on_each_member's_sign": {"agree": 0, "disagree": 3}, "on_each_pair's_order": {"agree": 0, "disagree": 0, "too_close_to_tell": 3}, "mean_difference": 0.15, "mean_absolute_difference_as_percent_of_the_mean_size": 187.5, "mean_absolute_difference_in_changes_between_members_as_percent_of_their_mean_size": 160.0}}}, {"quantity": "the reaction energy, in eV", "methods_and_checks": ["Plane-wave PAW DFT on slabs in the DFT code, with no zero-point terms. A learned potential proposed the structures, r²SCAN+rVV10 converged them, and any other method is a single point on those. This sort of step missed our check against measurements. Against 3 measured activation energies for an H atom to take hydrogen from silicon or diamond, with zero-point terms added and the lowest of our mechanisms for each, r²SCAN+rVV10 was off by 0.15 eV on average (131% of their mean size), and too low in each. Most of that error is diamond's, as silicon has almost no barrier. RPBE has no dispersion term, so can put a state that dispersion binds, as it does a large adsorbed molecule, far too high. The methods' agreement is therefore also counted without it. A value “on a cluster” is a hybrid's on the slab, corrected to the named method on a cluster that is cut from it, and so isn't independent of that hybrid's."], "members": [{"member": "(001)-2×1", "r²SCAN+rVV10": -0.71, "CCSD(T) on a cluster": -0.58, "HSE06-D3(BJ)": -0.6, "rev-vdW-DF2": -0.8, "RPBE": -0.77, "ωB97M-V": -0.51}, {"member": "(110)", "r²SCAN+rVV10": -0.91, "CCSD(T) on a cluster": -0.72, "HSE06-D3(BJ)": -0.77, "rev-vdW-DF2": -1.01, "RPBE": -0.98, "ωB97M-V": -0.65}, {"member": "(111)", "note": "Its radical was aimed by rule.", "r²SCAN+rVV10": -0.81, "CCSD(T) on a cluster": -0.67, "HSE06-D3(BJ)": -0.7, "rev-vdW-DF2": -0.91, "RPBE": -0.89, "ωB97M-V": -0.6}], "agreement": {"margin": 0.03, "all methods but CCSD(T) on a cluster and RPBE": {"on_each_member's_sign": {"agree": 3, "disagree": 0}, "on_each_pair's_order": {"agree": 3, "disagree": 0}}, "all methods": {"on_each_member's_sign": {"agree": 3, "disagree": 0}, "on_each_pair's_order": {"agree": 3, "disagree": 0}}, "HSE06-D3(BJ) against r²SCAN+rVV10": {"on_each_member's_sign": {"agree": 3, "disagree": 0}, "on_each_pair's_order": {"agree": 3, "disagree": 0}, "mean_difference": 0.12, "mean_absolute_difference_as_percent_of_the_mean_size": 14.8, "mean_absolute_difference_in_changes_between_members_as_percent_of_their_mean_size": 15.0}, "rev-vdW-DF2 against r²SCAN+rVV10": {"on_each_member's_sign": {"agree": 3, "disagree": 0}, "on_each_pair's_order": {"agree": 3, "disagree": 0}, "mean_difference": -0.0967, "mean_absolute_difference_as_percent_of_the_mean_size": 11.9, "mean_absolute_difference_in_changes_between_members_as_percent_of_their_mean_size": 5.0}, "ωB97M-V against r²SCAN+rVV10": {"on_each_member's_sign": {"agree": 3, "disagree": 0}, "on_each_pair's_order": {"agree": 3, "disagree": 0}, "mean_difference": 0.223, "mean_absolute_difference_as_percent_of_the_mean_size": 27.6, "mean_absolute_difference_in_changes_between_members_as_percent_of_their_mean_size": 30.0}, "CCSD(T) on a cluster against r²SCAN+rVV10": {"on_each_member's_sign": {"agree": 3, "disagree": 0}, "on_each_pair's_order": {"agree": 3, "disagree": 0}, "mean_difference": 0.153, "mean_absolute_difference_as_percent_of_the_mean_size": 18.9, "mean_absolute_difference_in_changes_between_members_as_percent_of_their_mean_size": 30.0}, "RPBE against r²SCAN+rVV10": {"on_each_member's_sign": {"agree": 3, "disagree": 0}, "on_each_pair's_order": {"agree": 3, "disagree": 0}, "mean_difference": -0.07, "mean_absolute_difference_as_percent_of_the_mean_size": 8.6, "mean_absolute_difference_in_changes_between_members_as_percent_of_their_mean_size": 10.0}}}]}